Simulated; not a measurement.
{"formula": "C8H15Cl3HgN2", "space_group": "Cc", "property": "band gap", "method": {"name": "HSE06, without phonons or spin–orbit coupling, but for the values that name the coupling", "program": "dft"}, "notes": ["The change that spin–orbit coupling makes to the gap is from HSE06 made self-consistent with it.", "Coordinates of k are in the reciprocal axes of the conventional cell."], "structure": {"cell": {"a": 17.136, "b": 10.493, "c": 7.277, "beta": 104.73}, "sites": [["N", "4a", 0, 0.1477, 0], ["N", "4a", 0.1088, 0.1974, 0.9182], ["H", "4a", 0.0281, 0.3442, 0.9625], ["H", "4a", 0.0127, 0.0553, 0.503], ["H", "4a", 0.0985, 0.3306, 0.585], ["H", "4a", 0.1546, 0.0094, 0.8989], ["H", "4a", 0.1546, 0.4136, 0.3115], ["H", "4a", 0.1709, 0.367, 0.9194], ["H", "4a", 0.1433, 0.179, 0.5883], ["H", "4a", 0.2411, 0.4255, 0.6453], ["H", "4a", 0.2286, 0.2275, 0.923], ["H", "4a", 0.185, 0.2541, 0.295], ["H", "4a", 0.256, 0.3773, 0.313], ["H", "4a", 0.2767, 0.2705, 0.6266], ["H", "4a", 0.389, 0.2625, 0.4692], ["H", "4a", 0.3902, 0.4296, 0.512], ["H", "4a", 0.4331, 0.3229, 0.7016], ["Hg", "4a", 0.3873, 0.0789, 0.0251], ["C", "4a", 0.0434, 0.2445, 0.9613], ["C", "4a", 0.0382, 0.0353, 0.9791], ["C", "4a", 0.1068, 0.0666, 0.9278], ["C", "4a", 0.1539, 0.2764, 0.6432], ["C", "4a", 0.1704, 0.2718, 0.8587], ["C", "4a", 0.2039, 0.346, 0.3621], ["C", "4a", 0.2242, 0.3328, 0.5775], ["C", "4a", 0.4231, 0.3408, 0.5498], ["Cl", "4a", 0.2858, 0.0449, 0.2888], ["Cl", "4a", 0.3932, 0.3107, 0.0518], ["Cl", "4a", 0.4896, 0.0469, 0.7706]], "relaxed_in": "r²SCAN+rVV10", "starting_structure": "a measured one from the Crystallography Open Database"}, "values": {"band_gap_eV": 4.46, "gap_type": "direct", "valence_top_at": "Γ", "conduction_bottom_at": "Γ", "least_direct_gap_eV": 4.46, "band_gap_with_spin_orbit_eV": 4.47, "least_direct_gap_with_spin_orbit_eV": 4.47}, "ground_state": {"method": "r²SCAN+rVV10", "program": "dft", "energy_above_hull_meV_per_atom": 156, "band_gap_eV": 3.6, "band_gap_with_spin_orbit_eV": 3.6, "magnetic_order": "none"}, "notes_on_the_results": {"notes": ["The valence bands are as high at the zone-boundary point k = (1, 0, 0), to within 0.01 eV.", "The remaining notes are on the crystal's structure and ground state.", "Its volume ends 5% smaller than in the measured structure from which it began. The calculation leaves out thermal and zero-point expansion."], "on_the_method": {"known_error": "In our tests on ten ionic halides to which it gave 4 to 6 eV, HSE06 was 1.1 to 2.6 eV narrower than the measured band gap."}}, "run_times": {"this_property": ["HSE06 single point with band energies, 2 runs (58 atoms, 9 k-points): 49 s (bands at 2 k-points) and 60 s (bands at 5 k-points) on 16 vCPUs (Intel Xeon).", "HSE06+SOC single point with band energies (58 atoms, 9 k-points, bands at 2 k-points): 5.9 min on 32 vCPUs (Intel Xeon).", "Together these used 3.6 vCPU-hours."]}}